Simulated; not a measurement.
{"formula": "Y3Mg3Pd2Cu", "space_group": "P-62m", "property": "plasma frequency and Fermi velocity", "method": {"name": "r²SCAN", "program": "The DFT code and BoltzTraP2 26.3.1", "known_error": "In our tests on 28 metals, its plasma frequencies missed the measured ones by 13% in the median and were mostly too high, most of all in the magnets Fe and FeSn, at 1.7 and 2.6 times the measured."}, "notes": ["BoltzTraP2 interpolated the bands from 1464 irreducible k-points. The sums over the Fermi surface are at 300 K, without spin–orbit coupling. The plasma frequency is Drude's, unscreened. All electrons are taken to have one mean free path λ, which isn't calculated. Correlations that make electrons heavier are left out."], "values": {"plasma_frequency_eV": 3.68, "rms_fermi_velocity_1e5_m_per_s": 3.83, "resistivity_times_mean_free_path_1e-16_ohm_m2": 15.5, "lowest_plasma_frequency_eV": 2.9, "highest_plasma_frequency_eV": 4.88, "resistivity_times_mean_free_path_along_best_axis_1e-16_ohm_m2": 8.77, "resistivity_times_mean_free_path_along_worst_axis_1e-16_ohm_m2": 25.0}, "structure": {"cell": {"a": 7.507, "c": 3.959}, "sites": [["Y", "3f", 0.4144, 0, 0], ["Mg", "3g", 0.7585, 0, 0.5], ["Pd", "2d", "1/3", "2/3", 0.5], ["Cu", "1a", 0, 0, 0]], "relaxed_in": "r²SCAN", "starting_structure": "a calculated one from the Open Quantum Materials Database"}, "ground_state": {"method": "r²SCAN", "program": "dft", "energy_above_hull_meV_per_atom": 0, "magnetic_order": "none"}, "notes_on_the_results": {"notes": ["The plasma frequency is 2.90 eV in the ab plane and 4.88 along c, with a root mean square of 3.68. On their own k-mesh, these sums have 0.76 states per eV and atom at the Fermi level.", "The resistivity times λ is 25.0 × 10⁻¹⁶ Ω m² in the ab plane and 8.77 along c, with a harmonic mean of 15.5."]}, "run_times": {"this_property": ["r²SCAN single point with band energies, 2 runs (9 atoms, 270 k-points): 24 s (bands at 49 k-points) and 42 s (bands at 108 k-points) on 4 vCPUs (AMD EPYC).", "r²SCAN single point with band energies, 7 runs (9 atoms, 270 k-points): from 16 s (bands at 228 k-points) to 85 s (bands at 1,464 k-points) on 16 vCPUs (AMD EPYC), summing to 3.7 min.", "BoltzTraP2, band interpolation and Boltzmann transport, 5 runs (9 atoms, 7 bands): from 7 s (49 irreducible k-points) to 22 s (1,464 irreducible k-points) on 4 vCPUs (AMD EPYC), summing to 52 s.", "Together these used 67 vCPU-minutes."]}}